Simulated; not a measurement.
{"formula": "Th4UO10", "space_group": "R-3m", "property": "relaxed structure and formation energy", "method": {"name": "r²SCAN+U (U = 1 eV on uranium)", "program": "dft", "known_error": "On oxides and halides of Ce and uranium in our tests, it missed measured formation enthalpies by 0.04 eV per atom on average."}, "notes": ["A learned potential took the relaxation's first steps, and DFT finished it. No distortion of lower symmetry was looked for, except any that an order of spins or orbitals brings, so the crystal may be unstable against one.", "The values with spin–orbit coupling rest on a further run, with no atom moved and the spins started along c. All the others leave it out.", "The hull is built from a list of measured and predicted phases of these elements, in the same method. Most of those were relaxed by a learned potential and then loosely by DFT, which in a few left the potential's cell as it was.", "The energies of the metals with a U, and of O₂, F₂ and Cl₂, each have a shift that is fitted to measured formation enthalpies.", "A label such as Th1 counts that element's sites, in the structure's order.", "The formation energy is relative to fcc Th, uranium's fitted energy and O₂'s fitted energy.", "Our list of phases has no other structure of this formula, so none was compared.", "The moments on uranium are the spins alone, without the orbital moment, which opposes the spin and is usually as large or larger. The real moments on uranium, and their order, may be quite different, or they may vanish.", "Thorium and uranium have no stable isotopes, so this crystal is radioactive.", "The formation energy isn't corrected for spin–orbit coupling.", "In our tests on UO₂, CeO₂ and CeF₃, the gap in r²SCAN+U was about 1 to 3 eV too narrow (against the measured gaps in Chen and Kaltsoyannis, J. Phys. Chem. C 126, 11426, 2022; Lukens et al., Chemical Science, 2023; and Itoh et al., Journal of Luminescence, 2009).", "With spin–orbit coupling a gap in r²SCAN+U is usually too narrow, so it needn't be nearer the real one than the gap without.", "r²SCAN+U can choose the wrong magnetic order, or give one to a crystal that really has none."], "caution": "Some of these results are doubtful; see the notes after them.", "values": {"formation_energy_eV_per_atom": -4.166, "energy_above_hull_meV_per_atom": 8, "band_gap_eV": 1.35, "gap_is_direct": false, "least_direct_gap_eV": 1.38, "density_g_per_cm3": 10.15, "volume_Å3_per_atom": 14.46, "magnetic_order": "ferromagnetic", "kind_of_order_is_decided_in_this_method": false, "net_moment_μB_per_formula_unit": 2.0, "band_gap_with_spin_orbit_eV": 1.21, "dimensions_of_bonding": 3, "is_polar": false, "nearest_neighbours_Å": {"U–O": 2.37, "Th–O": 2.42}, "neighbours": {"Th1 and Th2": "8 O at 2.42 to 2.44 Å [ThO₈ cube]", "U": "8 O (2 at 2.37 and 6 at 2.40 Å) [UO₈ cube]", "O1": "1 U at 2.37 Å and 3 Th at 2.42 Å", "O2, O3 and O5": "4 Th at 2.42 to 2.44 Å", "O4": "3 U at 2.40 Å and 1 Th at 2.42 Å"}, "shortest_distances_of_other_pairs_Å": {"Th–U": 3.92, "Th–Th": 3.94, "U–U": 3.94}, "lowest_mixture_of_other_formulas": [{"formula": "ThO2", "space_group": "Fm-3m", "share_of_atoms": 0.8, "formation_energy_eV_per_atom": -4.293, "structure_is_from": "the Materials Project"}, {"formula": "UO2", "space_group": "Cmce", "share_of_atoms": 0.2, "formation_energy_eV_per_atom": -3.696, "structure_is_from": "our own calculations"}], "energy_above_that_mixture_meV_per_atom": 8}, "structure": {"cell": {"a": 3.941, "c": 48.389}, "sites": [["Th", "6c", 0, 0, 0.2003], ["Th", "6c", 0, 0, 0.3992], ["U", "3a", 0, 0, 0], ["O", "6c", 0, 0, 0.0491], ["O", "6c", 0, 0, 0.1499], ["O", "6c", 0, 0, 0.2506], ["O", "6c", 0, 0, 0.3492], ["O", "6c", 0, 0, 0.4496]], "relaxed_in": "r²SCAN+U (U = 1 eV on uranium)", "before_relaxation": {"source": "a calculated one from the Alexandria database", "space_group": "R-3m", "cell": {"a": 3.947, "c": 48.431}, "sites": [["Th", "6c", 0, 0, 0.2004], ["Th", "6c", 0, 0, 0.3988], ["U", "3a", 0, 0, 0], ["O", "6c", 0, 0, 0.0486], ["O", "6c", 0, 0, 0.1499], ["O", "6c", 0, 0, 0.2509], ["O", "6c", 0, 0, 0.3487], ["O", "6c", 0, 0, 0.4493]]}}, "notes_on_the_results": {"notes": ["Through its 8 O, Th1 shares edges with 12 Th. Through its 8 O, Th2 shares edges with 9 Th and 3 U. Through its 8 O, U shares edges with 6 Th and 6 U.", "The magnetic order is undecided, since the lowest states are too close to rank with confidence.", "An order of the f orbitals strains the crystal by up to 0.5% and shifts atoms by up to 0.03 Å, which is averaged out in the structure that is given. Before that averaging, U has 8 O (2 at 2.37, 4 at 2.38 and 2 at 2.44 Å).", "Occupations of the f shells' natural orbitals, out of 1 for each spin, with U = 1 eV on uranium: U, majority 0.99 × 2, 0.15, 0.07, 0.06, 0.05 × 2 and minority 0.12, 0.05 × 3, 0.04, 0.03 × 2. These 5f orbitals are found without spin–orbit coupling, which would mix them, so the real states are combinations of them.", "The electrons with a U may settle in several states, and this is the lowest that a search found in this cell. The orbitals with a U have less symmetry than the starting structure, and the atoms were free to follow.", "The band gap is indirect, from a point near k = (0.19, 0.19, 1) to a point near k = (0.19, 0.34, 0.38). At their nearest, the two edges' k-points lie 0.28 Å⁻¹ apart. Both edges of the gap belong to the majority spin. The least direct gap within one spin lies at the zone-boundary point k = (0, 0.5, 1). Here k is in the reciprocal axes of the conventional cell."]}, "run_times": {"relaxation_and_ground_state": ["The learned potential PET-OMat, first guess at the structure, which DFT may not use (15 atoms): 8 s on 4 vCPUs (AMD EPYC).", "r²SCAN+U single point, 18 runs: from 24 s (15 atoms, 30 k-points, light settings) to 7.8 min (15 atoms, 49 k-points, spin-polarised) on 4 vCPUs (Intel Xeon), summing to 30 min.", "r²SCAN+U single point, 6 runs (light settings): from 22 s (30 atoms, 25 k-points, spin-polarised) to 2.1 min (60 atoms, 12 k-points, spin-polarised) on 16 vCPUs, summing to 6.0 min.", "r²SCAN+U search for the lowest filling of the orbitals, 3 runs (15 atoms, spin-polarised, light settings): from 40 s to 9.2 min (both of those: 15 k-points) on 4 vCPUs (Intel Xeon), summing to 14 min.", "r²SCAN+U relaxation, 5 runs (spin-polarised): from 82 s (15 atoms, 48 k-points, 4 steps) to 5.7 min (30 atoms, 100 k-points, 2 steps) on 16 vCPUs (Intel Xeon), summing to 19 min.", "r²SCAN+U single point with band energies, 2 runs (15 atoms, 200 k-points, spin-polarised): 34 s (bands at 106 k-points) and 57 s (bands at 44 k-points) on 16 vCPUs.", "r²SCAN+U single point with band energies (15 atoms, 30 k-points, bands at 18 k-points, spin-polarised): 47 s on 4 vCPUs (Intel Xeon).", "r²SCAN+U+SOC single point with band energies, 2 runs (15 atoms, 30 k-points): 97 s (bands at 18 k-points) and 8.5 min (with a search for the band edges over many further k-points) on 16 vCPUs (Intel Xeon).", "Together these used 13 vCPU-hours."]}}